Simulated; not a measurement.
{"material": "amorphous Hf₅₇Al₄₃ oxynitride with 21% N", "nominal_atomic_percent": {"Al": 16.44, "Hf": 21.79, "N": 12.97, "O": 48.79}, "how_its_cells_were_made": "The learned potential PET-MAD-S 1.6 cooled 6 melts of about 102 atoms (starting temperature 4000 to 4500 K) at 88 to 98 K/ps, with its pressure corrected to DFT's, to 45% of their starting temperature, and then to 300 K in a few ps. VASP, in r²SCAN+rVV10 without spin, then relaxed each glass's atoms and volume at 0 K. Springs kept the hot anions from pairing. So fast a quench leaves more disorder than a real glass has, and the composition may really crystallise or unmix.", "cell": "Number 1 of 6. One cell's values scatter about the glass's.", "atoms_in_the_cell": {"Al": 17, "Hf": 22, "N": 13, "O": 50}, "structure": {"method": "A learned potential's quench, last relaxed in r²SCAN+rVV10 by our DFT code.", "cubic_cell_side_angstrom": 10.505, "positions_angstrom": {"Al": [[1.97, 8.52, 2.37], [8.97, 6.54, 4.25], [1.05, 1.59, 6.61], [8.91, 1.83, 5.99], [3.38, 8.24, 8.11], [5.51, 5.16, 3.09], [7.13, 7.4, 1.08], [4.5, 8.46, 1.01], [1.26, 9.49, 7.59], [2.55, 9.12, 5.07], [8.56, 5.23, 6.58], [5.2, 8.25, 4.24], [7.46, 7.75, 6.34], [9.82, 9.48, 5.78], [10.49, 5.86, 1.43], [6.15, 8.69, 8.75], [6.64, 2.83, 4.33]], "Hf": [[3.29, 3.59, 4.96], [5.61, 0.12, 6.52], [1.13, 4.97, 6.67], [4.15, 0.46, 3.55], [9.83, 8.67, 1.19], [8.1, 4.3, 1.41], [9.1, 1.23, 1.04], [3.61, 2.87, 8.47], [8.51, 0.2, 8.54], [6.87, 3.13, 8.58], [5.32, 5.67, 9.88], [9.68, 6.24, 9.08], [5.6, 0.81, 0.42], [10.09, 3.74, 3.89], [5.4, 5.42, 6.47], [10.28, 3.17, 9.33], [2.15, 5.89, 9.96], [0.83, 0.86, 3.52], [3.04, 3.2, 1.48], [7.73, 10.04, 3.47], [2.42, 5.89, 3.2], [2.02, 0.21, 10.14]], "N": [[1.52, 4.66, 4.49], [9.82, 4.43, 7.76], [9.79, 4.7, 0.04], [4.96, 4.38, 8.26], [9.69, 10.35, 2.62], [3.82, 4.39, 3.02], [8.36, 2.12, 9.76], [9.16, 5.51, 2.73], [9.21, 2.8, 2.26], [0.14, 2.11, 5.07], [2.37, 10.04, 3.3], [4.34, 9.62, 5.2], [5.8, 7.78, 10.36]], "O": [[1.82, 4.04, 9.14], [1.22, 9.51, 1.03], [2.06, 8.96, 9.09], [2.08, 3.06, 6.81], [0.52, 7.37, 2.49], [7.12, 4.41, 7.06], [7.51, 6.19, 5.3], [3.83, 4.75, 0.26], [6.31, 5.94, 1.67], [6.77, 8.76, 4.91], [9.92, 1.59, 7.51], [8.25, 3.15, 5.0], [3.04, 1.97, 10.26], [1.5, 2.4, 2.45], [6.2, 1.08, 4.42], [4.48, 1.76, 1.97], [4.0, 10.04, 0.35], [2.35, 8.38, 6.7], [5.37, 3.8, 5.12], [0.51, 7.02, 0.04], [9.89, 5.41, 5.38], [7.16, 0.61, 1.75], [7.96, 8.36, 2.31], [3.35, 5.24, 6.29], [4.69, 9.4, 7.99], [9.28, 9.92, 10.25], [8.59, 7.23, 0.12], [9.27, 8.09, 5.0], [1.8, 0.67, 7.98], [7.31, 9.29, 7.41], [2.55, 7.68, 4.04], [8.69, 0.2, 5.25], [3.05, 1.67, 4.64], [5.41, 2.25, 9.64], [3.67, 6.77, 9.01], [7.06, 4.63, 10.02], [7.37, 1.51, 7.17], [8.56, 6.83, 7.51], [1.61, 5.05, 1.48], [1.0, 10.15, 5.6], [9.99, 9.4, 7.56], [1.06, 6.39, 8.17], [5.95, 7.16, 7.39], [4.54, 1.64, 7.13], [5.19, 9.06, 2.6], [6.61, 3.75, 2.84], [3.12, 7.44, 1.43], [5.09, 6.49, 4.24], [0.43, 1.49, 10.45], [6.69, 10.27, 9.55]]}}, "density": {"method": "The volume that VASP's r²SCAN+rVV10 gave after the learned potential's quench.", "known_error": "It was 4% from the measured density (root mean square) in 45 oxide glasses and dense films.", "g_per_cm3": 7.69}, "thermal_conductivity": {"method": "Calculated by the harmonic theory of Allen and Feldman, in r²SCAN+rVV10 without spin, by our plane-wave PAW DFT code. That relaxed the cell's atoms again at its volume, to 0.003 eV/Å, and found its force constants by perturbation theory, at 500 eV and Γ. They were interpolated to 4×4×4 wavevectors, with the long-ranged forces of the Born charges. A mode's diffusivity sums its couplings to the others by the heat flux, and we gave that sum's delta function a Gaussian's standard deviation of 1.3 meV, which is four spacings of the lower half of the modes. The modes have Bose–Einstein statistics, and the structure is frozen at every temperature. Anharmonicity, the long free paths of sound waves, any electrons' heat and a film's interfaces are left out.", "known_error": "It usually reads low, and it failed its check on films. For about 55 bulk oxide glasses at room temperature, it gave a median 0.8 of the measured value, and 0.65 to 1.1 for eight in ten. About a quarter of those were measured as diffusivities, which we multiplied by our own heat capacities. For 19 oxide and nitride films the median was 0.8 too, but that range was 0.5 to 1.6, and it predicted the changes between one laboratory's films no better than assuming none. In–Zn and In–Ga–Zn oxides read 0.45 to 0.75, and no oxide of Hf or Zr could be checked. Other temperatures are nearly unchecked, and the cold values can be much lower still, as Si₃N₄'s was at 100 K.", "at_300_k_w_per_m_k": 0.924, "along_x_y_and_z_at_300_k_w_per_m_k": [0.913, 0.906, 0.954], "by_temperature_w_per_m_k": {"100 K": 0.404, "150 K": 0.584, "200 K": 0.73, "250 K": 0.841, "300 K": 0.924, "400 K": 1.03, "500 K": 1.09, "600 K": 1.13}}, "dielectric_response": {"method": "Perturbation theory in r²SCAN+rVV10 by our DFT code, on a shifted 2×2×2 mesh, with the ions' part from the harmonic modes at Γ. One soft mode can dominate that part in a cell.", "known_error": "These weren't themselves checked against measurements. In 356 oxide cells both constants were a median 2% above those of a method in VASP, whose static constant erred by about 25% against measured oxides. That one was 1.6 to 1.8 times too high for five of nine films with much La or Zr, and only 0.4 to 0.6 of the four highest measured constants, those of Nb₂O₅, SrTa₂O₆, LaLuO₃ and a bismuth borate.", "electronic_dielectric_constant": 4.46, "static_dielectric_constant": 19.8, "mean_born_charges_e": {"Al": 2.99, "Hf": 4.79, "N": -2.94, "O": -2.36}}, "run_times": ["r²SCAN+rVV10 relaxation, perturbation theory with a field and Allen–Feldman sums in our DFT code (102 atoms): 601 s on 16 vCPUs (AMD EPYC)."]}